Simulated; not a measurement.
{"formula": "Tl3Bi2SbTe6", "space_group": "C2/m", "property": "band gap", "method": {"name": "HSE06, without phonons or spin–orbit coupling, but for the values that name the coupling", "program": "dft", "known_error": "In our tests on 56 compounds of Tl, Pb or Bi, HSE06 without spin–orbit coupling missed the measured gap by 0.5 eV on average, and was usually too wide."}, "notes": ["The change that spin–orbit coupling makes to the gap is from HSE06 made self-consistent with it.", "The gap with the coupling is the one to compare with measurement.", "In our tests on 16 gaps under 4 eV, HSE06 with the coupling was 0.2 eV narrower than measured on average, and it can be 1 eV narrower in an ionic crystal.", "The remaining notes are on the crystal's structure and ground state.", "The ground state's two gaps alone don't show whether spin–orbit coupling has inverted the bands."], "caution": "Some of these results are doubtful; see the notes after them.", "values": {"band_gap_eV": 0.51, "gap_type": "direct", "valence_top_at": "Γ", "conduction_bottom_at": "Γ", "least_direct_gap_eV": 0.51, "band_gap_with_spin_orbit_eV": 0.14, "gap_type_with_spin_orbit": "indirect", "least_direct_gap_with_spin_orbit_eV": 0.24}, "structure": {"cell": {"a": 7.783, "b": 13.482, "c": 8.245, "beta": 108.33}, "sites": [["Tl", "2a", 0, 0, 0], ["Tl", "4g", 0, 0.33, 0], ["Bi", "4h", 0, 0.1662, 0.5], ["Sb", "2d", 0, 0.5, 0.5], ["Te", "4i", 0.2478, 0, 0.7259], ["Te", "8j", 0.238, 0.3362, 0.7233]], "relaxed_in": "r²SCAN+rVV10", "starting_structure": "a calculated one from the Alexandria database"}, "ground_state": {"method": "r²SCAN+rVV10", "program": "dft", "energy_above_hull_meV_per_atom": 1, "band_gap_eV": 0.4, "band_gap_with_spin_orbit_eV": 0.11, "magnetic_order": "none"}, "notes_on_the_results": {"notes": ["In so narrow a gap the coupling may have inverted the bands, which this calculation doesn't check."]}, "run_times": {"this_property": ["HSE06 single point with band energies (12 atoms, 36 k-points, bands at 4 k-points): 46 s on 32 vCPUs (Intel Xeon).", "HSE06 single point with band energies, 2 runs (12 atoms): 22 s (3×3×3 k-mesh, bands at 6 k-points) and 33 s (12 k-points, bands at 5 k-points) on 16 vCPUs.", "HSE06+SOC single point with band energies, 3 runs (12 atoms, 3×3×3 k-mesh): from 1.9 min (bands at 2 k-points) to 4.2 min (bands at 5 k-points) on 32 vCPUs, summing to 8.2 min.", "Together these used 5.0 vCPU-hours."]}}